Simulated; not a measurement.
{"formula": "CoPaON", "space_group": "P4/mmm", "property": "electric field gradients and quadrupole couplings", "method": {"name": "r²SCAN", "program": "dft", "known_error": "In our tests on 74 crystals, none a known magnet or with a U, 83 quadrupole couplings lay typically 10% from the measured ones, but small ones can be far off, and in four salts with nearly degenerate d orbitals Fe's Mössbauer splittings were mostly 1.6 to 3 times too large."}, "notes": ["The gradients are for atoms at rest. Vzz is the tensor's principal value of largest size. A coupling is the size of eQVzz/h, for the isotope's tabulated quadrupole moment Q (Stone, IAEA, INDC(NDS)-0833, 2021).", "Spin–orbit coupling is left out, which can move the gradients at and beside Pa. In our tests it moved some heavy elements' by next to nothing, and Bi's in Bi₂Se₃ by over half.", "The gradients are those of the magnetic state, whose order, uneven filling of the orbitals or slight distortion can give a site a gradient or an asymmetry that the structure's symmetry forbids. Where it makes a site's atoms differ, the largest is given. An NQR line leaves out the hyperfine field of that order, which would split it.", "The remaining notes are on the crystal's structure and ground state.", "Few compounds of Pa have been made, so a missing competing phase is likelier than usual.", "DFT can miss strong correlation in the 5f bands of protactinium, so the real states at the Fermi level may be quite different.", "r²SCAN can give a metal moments that are too large, or that the real one lacks, and can choose the wrong order."], "caution": "Some of these results are doubtful; see the notes after them.", "values": {"sites": {"Co": {"Vzz_1e21_V_per_m2": -2.9, "asymmetry": 0.0, "Vzz_axis": "along c (towards a neighbouring N)", "isotope": "59Co", "quadrupole_coupling_size_MHz": 29.4, "highest_NQR_line_MHz": 6.31}, "Pa": {"Vzz_1e21_V_per_m2": null}, "O": {"Vzz_1e21_V_per_m2": -5.18, "asymmetry": 0.03, "isotope": "17O", "quadrupole_coupling_size_MHz": 3.21, "highest_NQR_line_MHz": 0.962}, "N": {"Vzz_1e21_V_per_m2": 4.94, "asymmetry": 0.0, "isotope": "14N", "quadrupole_coupling_size_MHz": 2.44, "highest_NQR_line_MHz": 1.83}}}, "structure": {"cell": {"a": 3.401, "c": 4.416}, "sites": [["Co", "1a", 0, 0, 0], ["Pa", "1d", 0.5, 0.5, 0.5], ["O", "1c", 0.5, 0.5, 0], ["N", "1b", 0, 0, 0.5]], "relaxed_in": "r²SCAN", "starting_structure": "a calculated one from the Open Quantum Materials Database"}, "ground_state": {"method": "r²SCAN", "program": "dft", "energy_above_hull_meV_per_atom": 692, "magnetic_order": "antiferromagnetic"}, "notes_on_the_results": {"notes": ["In 10²¹ V/m², Vzz comes out as −13.9 (asymmetry 0.01) at Pa. That isn't given as a value, since the f shell may be partly filled, and this calculation can't be relied on for which of its orbitals are filled.", "By Löwdin's projections, Co's d orbitals hold 7.71 electrons, and dxy + dx²−y² − (dxz + dyz)/2 − dz² is +0.09, with z along the axis of Vzz. These counts move charge from anions to cations, so they compare only between sites with like neighbours, and to about 0.03 electron. A positive imbalance makes Vzz more positive, but uneven p orbitals, which aren't counted, often outweigh it.", "At O and N, a coarser mesh of k-points may change the gradient by up to a quarter, or by 0.04 × 10²¹ V/m² where it is small."]}, "run_times": {"this_property": ["r²SCAN single point with electric field gradients, 2 runs (8 atoms, spin-polarised): 70 s (1,764 k-points) and 84 s (3,888 k-points) on 16 vCPUs (Intel Xeon).", "r²SCAN single point (8 atoms, 2,048 k-points, spin-polarised): 59 s on 16 vCPUs (Intel Xeon).", "Together these used 57 vCPU-minutes."]}}